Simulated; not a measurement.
{"formula": "In2SnI2Br2", "space_group": "C2/m", "property": "effective masses", "method": {"name": "r²SCAN+rVV10 without spin–orbit coupling or phonons, as the bare bands' conductivity masses, averaged over each edge's carriers at 300 K", "program": "The DFT code and BoltzTraP2 26.3.1", "known_error": "In our tests against HSE06 with spin–orbit coupling, r²SCAN's mean masses were 8% off for the electrons of 12 semiconductors and 13% off for the holes of nine, which were mostly too light."}, "notes": ["A carrier's mass is the harmonic mean over directions.", "The distance to the next band is the least at one k-point, among the states within 0.1 eV of the edge.", "Spin–orbit coupling on its heavy atoms can change the masses markedly.", "Coordinates of k are in the reciprocal axes of the conventional cell.", "The remaining notes are on the crystal's structure and ground state.", "The gap of a halide in r²SCAN+rVV10 is typically 25 to 35% too narrow, by our tests."], "values": {"electron_mass_mₑ": 0.55, "electron_masses_by_direction_mₑ": {"along b": 0.28, "at 19° from a": 0.76, "at 19° from the normal to the ab plane": 1.8}, "electron_density_of_states_mass_mₑ": 0.97, "effective_density_of_conduction_states_at_300_K_per_cm3": 2.4e+19, "conduction_bottom_at": "Γ", "distance_to_the_next_conduction_band_eV": 1.11, "hole_mass_mₑ": 0.6, "hole_masses_by_direction_mₑ": {"at 2° from the normal to the bc plane": 0.38, "at 2° from c": 0.81, "along b": 0.86}, "hole_density_of_states_mass_mₑ": 1.4, "effective_density_of_valence_states_at_300_K_per_cm3": 4.1e+19, "valence_top_at": "near k = (1, 0.42, 0)", "distance_to_the_next_valence_band_eV": 0.9}, "structure": {"cell": {"a": 15.899, "b": 4.407, "c": 7.87, "beta": 112.32}, "sites": [["In", "4i", 0.1297, 0, 0.5708], ["Sn", "2a", 0, 0, 0], ["I", "4i", 0.2114, 0, 0.2272], ["Br", "4i", 0.4825, 0, 0.2396]], "relaxed_in": "r²SCAN+rVV10", "starting_structure": "a calculated one from the Alexandria database"}, "ground_state": {"method": "r²SCAN+rVV10", "program": "dft", "energy_above_hull_meV_per_atom": 48, "magnetic_order": "none"}, "run_times": {"this_property": ["r²SCAN+rVV10 single point with band energies, 3 runs (7 atoms, 36 k-points): from 8 s (bands at 64 k-points) to 17 s (bands at 34 k-points) on 4 vCPUs, summing to 35 s.", "r²SCAN+rVV10 single point with band energies, 4 runs (7 atoms, 36 k-points): from 9 s to 18 s (both of those: bands at 320 k-points) on 16 vCPUs (Intel Xeon), summing to 51 s.", "BoltzTraP2, band interpolation and Boltzmann transport (7 atoms, 2 bands, 608 irreducible k-points): 22 s on 4 vCPUs (AMD EPYC).", "Together these used 17 vCPU-minutes."]}}